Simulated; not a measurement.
{"formula": "Cu2Au3Ga2", "space_group": "C2/m", "property": "orbital make-up of the electronic states", "method": {"name": "r²SCAN, with Löwdin's projections of the states", "program": "our DFT code", "known_error": "In our tests on 61 crystals, our DFT code and VASP agreed within 0.05 eV on a centre and 1 point on a share nine times in ten, but another choice of orbitals often changes a share by 10 to 60% of itself, and typically moves a centre by 0.1 eV, or by 0.3 for an early metal's d and 0.7 for a metal's p."}, "notes": ["Our DFT code projects the states on free atoms' orbitals, made orthogonal by Löwdin's method, and our own script averages over energy, so counts and shares are approximate.", "A shell's centre is the mean energy of the middle 80% of its filled states, over all its element's atoms, and its marks are the means around their 10% and 90% points. Its count includes its share of the bonds, so a formally empty shell has one too.", "Energies are from the Fermi level, and states are counted down to −12 eV, or −17 for Ga 4s and Ga 4p. A shell may have gaps between its marks, so its centre is a mean and needn't be a level. Weight in a distant band can pull a mark far out, and the centre too.", "Densities of states are of both spins, and are converged to about 5%, except beside narrow peaks and in dips. Those at the Fermi level are averaged over about 0.1 eV, so beside a steep edge they take in its tail.", "The rest of the states lies in shells that aren't named, such as most elements' outer s, or in no orbital, as between the atoms. Most metals' empty p shells aren't projected on, so their neighbours' counts and shares take in part of that weight.", "These states are calculated without spin–orbit coupling, which would split Au 5d."], "values": {"filled_shells": {"Cu 3d": {"electrons_per_atom": 9.7, "centre_eV": -3.17, "lower_mark_eV": -4.7, "upper_mark_eV": -2.3}, "Au 5d": {"electrons_per_atom": 9.7, "centre_eV": -4.9, "lower_mark_eV": -6.5, "upper_mark_eV": -2.9}, "Ga 4s": {"electrons_per_atom": 1.3, "centre_eV": -6.61, "lower_mark_eV": -10.1, "upper_mark_eV": -1.0}, "Ga 4p": {"electrons_per_atom": 2.4, "centre_eV": -4.36, "lower_mark_eV": -8.5, "upper_mark_eV": -0.8}}, "states_at_the_fermi_level_per_eV_per_atom": 0.28, "mean_states_per_eV_per_atom_in_ranges_from_the_fermi_level": {"−1.5 to 0 eV": 0.32, "−0.3 to 0 eV": 0.3, "0 to 0.3 eV": 0.26, "0 to 1.5 eV": 0.27}, "shares_at_the_fermi_level_percent": {"Ga 4p": 33, "Ga 4s": 13, "Au 5d": 12, "Cu 3d": 10, "the rest": 31}, "states_at_the_fermi_level_per_eV_per_atom_of_its_element": {"Cu 3d": 0.1, "Au 5d": 0.08, "Ga 4s": 0.13, "Ga 4p": 0.32}}, "structure": {"cell": {"a": 11.216, "b": 3.205, "c": 6.355, "beta": 108.37}, "sites": [["Cu", "4i", 0.4264, 0, 0.2863], ["Au", "2a", 0, 0, 0], ["Au", "4i", 0.2756, 0, 0.8233], ["Ga", "4i", 0.1156, 0, 0.4275]], "relaxed_in": "r²SCAN", "starting_structure": "a calculated one from the Alexandria database"}, "ground_state": {"method": "r²SCAN", "program": "our DFT code", "energy_above_hull_meV_per_atom": 63, "magnetic_order": "none"}, "notes_on_the_results": {"notes": ["Within 1.5 eV of the Fermi level the density of states, per eV and atom and averaged over about 0.1 eV, is highest (0.38) at the lower end of that range. Within 1.5 eV of the Fermi level it is lowest (0.22) at +1.45 eV."]}, "run_times": {"this_property": ["Our DFT code, r²SCAN single point with density of states (7 atoms, 864 k-points, 4,851-point k-mesh for the density of states): 55 s on 16 vCPUs (AMD EPYC)."]}}